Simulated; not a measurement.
{"material": "amorphous SiO₂/largely crystalline HfO₂ with an oxide layer of 75% Zr and 25% Ca", "family": "dipole layers between amorphous silica and largely crystalline hafnia", "design": {"dopant": "Zr", "codopant": "Ca", "share": 25}, "added_cations_1e14_per_cm2": {"Ca": 1.81, "Zr": 5.44}, "method": "Learned potentials made this structure. NEP89 quenched the two films, and PET-MAD relaxed them, and then, with every mass set to 25 u, melted the middle of the stack at 5000 K, held it at 3200 K for 4.5 ps, cooled it to 1400 K in 9 ps and then to 100 K, and relaxed it. r²SCAN at 500 eV (PAW, Γ point, dipole correction) then relaxed it for up to 12 steps, towards 0.12 eV/Å. Atoms tagged 0 stayed where the potentials put them, and those tagged 2 moved as one body. The undoped stacks' and crystalline oxides' values were calculated beforehand in the DFT code, with the same PAW files. A threshold shift is the vacuum step of a blank, which is the same stack with a layer of HfO₂, less this stack's.", "check_against_measurements": "This method missed its check: for six elements, differences between mean shifts were 0.32 V off, where 0.25 was allowed and predicting no change gives 0.44. That supports a large change's direction, and not its size. The other quantities are unchecked. No measured shift was compared for Ca. No measured shift was compared for Zr.", "limits": "There is no silicon channel, gate metal or fixed charge, and the layer was put at the interface by hand. The potentials have no explicit long-range electrostatics. PET-MAD's energies favour large dipoles more than r²SCAN's do, so it probably exaggerates differences between layers. The slab's free faces can set its gap. The melt's height is fixed by an assumed volume for each oxide, which the added thickness mostly repeats.", "note": "This is one small glass. Its step scatters from glass to glass by 0.6 to 1.2 V, depending on the layer, so only the mean of many is a prediction. A state's shares are as the DFT code divides it among the atoms, and another division would give other shares.", "zero_of_the_shifts": "The blank only adds HfO₂ to HfO₂, which should shift nothing, yet its vacuum step lies 0.26 ± 0.05 V from that of the stack with no layer, for an unknown cause. So the zero of these shifts is unsure by about that much, and those from the blank were mostly more negative than the measured ones.", "threshold_shift_of_all_cells_V": {"mean": -0.308, "standard_error": 0.065, "cells": 126, "mean_from_the_stack_with_no_layer": -0.053}, "r2SCAN": {"vacuum_step_hafnia_less_silica_eV": -1.117, "slab_gap_eV": 3.826, "highest_filled_state_shares": {"O": 0.94, "Si": 0.04, "Hf": 0.0, "Zr": 0.0, "Ca": 0.02}, "lowest_empty_state_shares": {"O": 0.37, "Si": 0.0, "Hf": 0.43, "Zr": 0.2, "Ca": 0.0}, "threshold_shift_V": -0.509, "largest_force_left_eV_per_angstrom": 0.066, "dopants": {"Ca": {"effective_coordination_number": 4.64, "oxygen_bond_angstrom": 2.327, "share_of_its_oxygens_on_Si": 0.75, "share_of_its_oxygens_on_Hf": 0.38}, "Zr": {"effective_coordination_number": 5.07, "oxygen_bond_angstrom": 2.066, "share_of_its_oxygens_on_Si": 0.33, "share_of_its_oxygens_on_Hf": 0.67}}, "Si_O_Si_bridges": 39, "oxygens_on_one_Si": 18, "O_O_bonds": 0}, "structure_from_the_learned_potentials": {"cell_angstrom": [10.5, 10.5, 29.0], "elements": "O O O Si O Si Si Si O O O O O O Si O Si Si O O O O O O Si O Si O O Si Si Si O Si O O O Si Si O O O O O O O O Si O O O Si O Si O O O O O O Si O Si O Si O Si O Si O Si O O O O O O O Hf O O O O O O Hf Hf Hf O Hf O Hf O O Hf O O O O O O O O O O Hf O O Hf O O O O Hf O Hf Hf O O O O Hf O Hf O O Hf O O O Hf Hf O O Hf Hf Hf Hf O Hf Hf O O Hf Zr Zr Zr O O Zr O O O O Zr O Zr O Ca O O O O Ca O O", "tags": "1010001111111110011110001100010101011111001110111010111000000010011100001121121121221222111112221212112112221122111122222121122111112122222122211111111111111111111111", "positions_angstrom": [[4.96, 7.533, 11.33], [4.009, 0.845, 5.705], [3.433, 4.137, 12.747], [4.506, 9.771, 5.82], [3.148, 3.468, 6.172], [2.521, 4.906, 6.768], [2.96, 5.476, 9.649], [8.595, 2.977, 9.13], [5.864, 0.06, 13.237], [9.595, 5.654, 10.753], [0.371, 4.505, 16.877], [9.628, 9.801, 12.588], [2.679, 7.031, 10.121], [8.525, 7.617, 12.054], [7.477, 3.308, 16.158], [4.399, 2.02, 8.065], [7.486, 9.611, 6.011], [5.52, 1.564, 9.28], [3.764, 1.655, 13.779], [4.772, 1.689, 10.733], [5.349, 0.337, 15.96], [7.993, 0.663, 5.87], [10.472, 0.589, 6.254], [8.596, 8.468, 5.597], [9.42, 8.83, 11.353], [7.024, 6.009, 10.517], [9.773, 7.464, 6.153], [3.448, 8.718, 5.108], [9.188, 4.302, 8.282], [2.631, 1.195, 14.876], [3.411, 1.947, 6.767], [8.259, 6.086, 11.552], [0.634, 7.739, 5.263], [2.221, 5.122, 13.07], [2.069, 1.305, 7.426], [3.208, 9.293, 11.757], [0.866, 4.651, 12.304], [6.123, 10.011, 14.798], [0.183, 4.454, 10.823], [7.913, 5.267, 12.886], [2.666, 6.396, 6.06], [0.243, 10.16, 8.65], [8.675, 9.113, 9.872], [2.767, 6.738, 12.728], [1.568, 4.629, 9.921], [9.349, 5.873, 6.08], [5.806, 10.39, 9.343], [3.32, 7.705, 11.477], [0.251, 8.264, 10.503], [8.902, 1.745, 8.148], [6.937, 2.571, 9.372], [9.834, 4.478, 6.794], [4.506, 5.275, 10.21], [8.908, 4.701, 14.089], [9.687, 3.15, 10.409], [1.863, 9.152, 6.949], [10.144, 7.732, 7.73], [6.03, 9.548, 5.238], [9.42, 3.087, 5.988], [0.948, 4.583, 6.942], [9.185, 1.55, 6.548], [3.348, 5.159, 8.126], [5.548, 6.535, 10.183], [7.209, 9.273, 7.574], [2.166, 7.961, 5.834], [6.285, 2.938, 15.13], [10.085, 8.74, 9.054], [2.071, 5.208, 14.704], [1.078, 0.036, 7.31], [4.611, 9.432, 7.417], [5.838, 8.989, 8.372], [5.655, 7.423, 8.76], [3.874, 3.917, 16.256], [3.007, 7.958, 19.952], [1.69, 4.301, 23.839], [5.268, 2.28, 18.363], [5.558, 9.389, 18.322], [4.129, 0.792, 23.889], [1.418, 9.345, 16.306], [8.28, 4.262, 20.121], [1.725, 2.554, 21.882], [8.977, 5.978, 18.377], [1.689, 0.801, 23.836], [6.941, 7.795, 23.84], [0.584, 2.261, 18.047], [5.566, 4.295, 22.366], [0.318, 4.297, 22.364], [8.234, 6.044, 23.464], [1.06, 6.778, 17.987], [6.892, 2.608, 19.692], [8.44, 9.706, 18.326], [1.822, 6.229, 19.746], [3.617, 5.721, 19.15], [4.131, 4.294, 23.89], [5.566, 0.793, 22.367], [9.379, 0.797, 23.892], [0.606, 0.747, 20.306], [1.727, 9.545, 21.882], [8.706, 2.052, 19.0], [9.382, 4.296, 23.889], [2.864, 3.427, 18.496], [0.468, 7.857, 20.214], [9.698, 2.548, 22.074], [4.02, 6.798, 16.763], [5.722, 4.282, 20.146], [8.233, 9.544, 23.465], [9.703, 9.549, 22.076], [4.45, 2.544, 22.076], [6.98, 9.4, 19.758], [5.118, 5.651, 14.334], [6.976, 6.046, 21.88], [9.701, 6.046, 22.07], [5.781, 7.743, 20.258], [7.292, 6.02, 19.751], [8.287, 7.801, 19.951], [1.922, 3.261, 16.623], [8.232, 2.546, 23.466], [4.451, 9.543, 22.074], [6.977, 9.54, 21.883], [6.941, 4.298, 23.836], [1.691, 7.794, 23.833], [4.46, 0.533, 17.717], [1.727, 6.042, 21.877], [9.748, 7.91, 18.493], [3.026, 9.331, 17.709], [4.451, 6.043, 22.073], [0.315, 0.799, 22.366], [5.986, 6.157, 18.241], [9.869, 6.035, 14.378], [0.651, 4.309, 20.03], [1.901, 9.644, 19.702], [1.771, 2.338, 19.77], [9.383, 7.794, 23.886], [7.122, 3.769, 17.706], [0.318, 7.795, 22.361], [5.569, 7.793, 22.366], [2.982, 6.043, 23.462], [2.981, 2.545, 23.465], [4.131, 7.793, 23.89], [0.653, 6.28, 15.899], [2.982, 9.542, 23.464], [6.975, 2.544, 21.883], [6.938, 0.794, 23.836], [4.458, 7.623, 18.523], [9.537, 0.763, 17.568], [9.572, 3.982, 18.584], [4.001, 7.171, 14.885], [1.965, 7.706, 15.302], [6.228, 0.748, 20.253], [4.795, 4.369, 18.142], [7.709, 9.978, 14.98], [0.515, 9.664, 18.214], [8.557, 2.088, 16.308], [9.405, 3.27, 13.698], [4.632, 3.8, 14.391], [2.932, 1.314, 16.521], [4.31, 0.451, 12.201], [3.091, 0.797, 19.49], [8.86, 8.246, 14.322], [5.395, 8.539, 14.744], [1.52, 2.368, 14.852], [2.323, 10.157, 14.633], [10.088, 8.02, 16.339], [9.325, 1.142, 14.105], [8.14, 4.662, 15.54], [10.485, 0.205, 15.884]]}, "structure_after_r2SCAN": {"cell_angstrom": [10.5, 10.5, 29.0], "elements": "O O O Si O Si Si Si O O O O O O Si O Si Si O O O O O O Si O Si O O Si Si Si O Si O O O Si Si O O O O O O O O Si O O O Si O Si O O O O O O Si O Si O Si O Si O Si O Si O O O O O O O Hf O O O O O O Hf Hf Hf O Hf O Hf O O Hf O O O O O O O O O O Hf O O Hf O O O O Hf O Hf Hf O O O O Hf O Hf O O Hf O O O Hf Hf O O Hf Hf Hf Hf O Hf Hf O O Hf Zr Zr Zr O O Zr O O O O Zr O Zr O Ca O O O O Ca O O", "tags": "1010001111111110011110001100010101011111001110111010111000000010011100001121121121221222111112221212112112221122111122222121122111112122222122211111111111111111111111", "positions_angstrom": [[4.901, 7.451, 11.311], [4.009, 0.845, 5.705], [3.315, 3.97, 12.612], [4.506, 9.771, 5.82], [3.148, 3.468, 6.172], [2.521, 4.906, 6.768], [2.923, 5.389, 9.647], [8.559, 2.972, 9.112], [5.699, -0.165, 13.097], [9.563, 5.615, 10.682], [0.197, 4.328, 16.669], [9.482, 9.747, 12.533], [2.608, 6.937, 10.093], [8.426, 7.55, 11.946], [7.356, 3.168, 15.952], [4.399, 2.02, 8.065], [7.486, 9.611, 6.011], [5.507, 1.563, 9.276], [3.611, 1.484, 13.638], [4.737, 1.688, 10.71], [5.133, 0.234, 15.77], [7.993, 0.663, 5.87], [10.472, 0.589, 6.254], [8.596, 8.468, 5.597], [9.324, 8.781, 11.296], [6.987, 5.939, 10.38], [9.773, 7.464, 6.153], [3.448, 8.718, 5.108], [9.188, 4.302, 8.282], [2.434, 0.999, 14.675], [3.411, 1.947, 6.767], [8.196, 6.02, 11.438], [0.634, 7.739, 5.263], [2.138, 4.969, 12.995], [2.069, 1.305, 7.426], [3.081, 9.171, 11.674], [0.773, 4.561, 12.245], [5.951, 9.86, 14.682], [0.129, 4.395, 10.764], [7.764, 5.179, 12.729], [2.666, 6.396, 6.06], [0.243, 10.16, 8.65], [8.633, 9.111, 9.81], [2.72, 6.586, 12.684], [1.533, 4.534, 9.879], [9.349, 5.873, 6.08], [5.789, 10.382, 9.352], [3.255, 7.59, 11.446], [0.192, 8.241, 10.49], [8.902, 1.745, 8.148], [6.914, 2.568, 9.346], [9.834, 4.478, 6.794], [4.471, 5.211, 10.204], [8.745, 4.617, 13.938], [9.632, 3.098, 10.388], [1.863, 9.152, 6.949], [10.144, 7.732, 7.73], [6.03, 9.548, 5.238], [9.42, 3.087, 5.988], [0.948, 4.583, 6.942], [9.185, 1.55, 6.548], [3.348, 5.159, 8.126], [5.503, 6.484, 10.142], [7.209, 9.273, 7.574], [2.166, 7.961, 5.834], [6.262, 2.7, 14.857], [10.066, 8.744, 9.041], [1.933, 5.015, 14.618], [1.078, 0.036, 7.31], [4.611, 9.432, 7.417], [5.838, 8.989, 8.372], [5.655, 7.423, 8.76], [3.756, 3.614, 16.013], [2.816, 7.773, 19.755], [1.497, 4.117, 23.618], [5.051, 2.107, 18.173], [5.371, 9.211, 18.099], [3.936, 0.608, 23.667], [1.268, 9.188, 16.112], [8.098, 4.067, 19.889], [1.532, 2.37, 21.661], [8.794, 5.795, 18.162], [1.496, 0.616, 23.614], [6.749, 7.611, 23.618], [0.407, 2.084, 17.834], [5.374, 4.111, 22.144], [0.126, 4.113, 22.142], [8.042, 5.86, 23.242], [0.88, 6.589, 17.804], [6.689, 2.421, 19.474], [8.27, 9.518, 18.141], [1.643, 6.03, 19.549], [3.446, 5.532, 19.008], [3.939, 4.11, 23.668], [5.374, 0.609, 22.145], [9.187, 0.612, 23.67], [0.411, 0.576, 20.079], [1.534, 9.361, 21.66], [8.493, 1.856, 18.786], [9.19, 4.112, 23.668], [2.656, 3.277, 18.252], [0.281, 7.674, 20.006], [9.505, 2.364, 21.852], [3.804, 6.463, 16.63], [5.541, 4.107, 19.925], [8.04, 9.359, 23.243], [9.51, 9.365, 21.854], [4.257, 2.359, 21.854], [6.787, 9.216, 19.54], [4.996, 5.441, 14.233], [6.784, 5.862, 21.659], [9.508, 5.862, 21.849], [5.587, 7.566, 20.036], [7.11, 5.825, 19.533], [8.091, 7.612, 19.752], [1.735, 3.085, 16.38], [8.039, 2.361, 23.245], [4.259, 9.358, 21.852], [6.785, 9.356, 21.661], [6.748, 4.114, 23.615], [1.498, 7.61, 23.612], [4.257, 0.359, 17.537], [1.535, 5.858, 21.656], [9.556, 7.727, 18.31], [2.866, 9.115, 17.511], [4.259, 5.859, 21.852], [0.123, 0.615, 22.144], [5.812, 5.983, 18.029], [9.712, 5.935, 14.22], [0.461, 4.118, 19.812], [1.717, 9.46, 19.506], [1.584, 2.166, 19.544], [9.19, 7.61, 23.664], [6.893, 3.581, 17.479], [0.126, 7.611, 22.14], [5.377, 7.609, 22.145], [2.79, 5.859, 23.24], [2.789, 2.361, 23.243], [3.939, 7.609, 23.668], [0.494, 6.126, 15.75], [2.79, 9.358, 23.242], [6.782, 2.36, 21.662], [6.746, 0.61, 23.615], [4.263, 7.438, 18.332], [9.382, 0.572, 17.402], [9.373, 3.785, 18.347], [3.883, 6.962, 14.777], [1.838, 7.527, 15.171], [6.021, 0.558, 20.03], [4.593, 4.21, 17.916], [7.531, 9.887, 14.894], [0.345, 9.486, 18.018], [8.513, 2.035, 16.16], [9.259, 3.199, 13.538], [4.579, 3.564, 14.193], [2.666, 1.074, 16.338], [4.192, 0.329, 12.054], [2.892, 0.618, 19.271], [8.708, 8.181, 14.229], [5.257, 8.366, 14.708], [1.318, 2.166, 14.619], [2.133, 9.968, 14.4], [9.931, 7.858, 16.172], [9.217, 1.082, 13.977], [7.949, 4.571, 15.374], [10.291, 0.016, 15.704]]}, "run_times": ["melt and quench of 2 cells with the learned potential PET-MAD, 64 runs (166 atoms): 1,982 to 6,646 s each on 4 vCPUs (AMD EPYC, Intel Xeon).", "r²SCAN relaxation, 126 runs (166 atoms): 110 to 870 s each on 16 vCPUs (AMD EPYC, Intel Xeon).", "HSE06 single point, 4 runs (166 atoms): 451 to 991 s each on 16 vCPUs (AMD EPYC, Intel Xeon)."]}